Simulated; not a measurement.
{"formula": "Sr4Mg3Zn", "space_group": "P4/mmm", "property": "electric field gradients and quadrupole couplings", "method": {"name": "r²SCAN", "program": "dft", "known_error": "In our tests on 74 crystals, 83 quadrupole couplings of various elements lay typically 10% from the measured ones, and within 25% four times in five, though small ones can be far off."}, "notes": ["The gradients are for atoms at rest. Vzz is the tensor's principal value of largest size. A coupling is the size of eQVzz/h, for the isotope's tabulated quadrupole moment Q (Stone, IAEA, INDC(NDS)-0833, 2021). A site's number counts its element's sites in the structure's order."], "caution": "Some of these results are doubtful; see the notes after them.", "values": {"sites": {"Sr1": {"Vzz_1e21_V_per_m2": -1.27, "asymmetry": 0.0, "isotope": "87Sr", "quadrupole_coupling_size_MHz": 9.37, "highest_NQR_line_MHz": 1.56}, "Sr2": {"Vzz_1e21_V_per_m2": 0.45, "asymmetry": 0.0, "isotope": "87Sr", "quadrupole_coupling_size_MHz": 3.3, "highest_NQR_line_MHz": 0.55}, "Mg1": {"Vzz_1e21_V_per_m2": -0.02}, "Mg2": {"Vzz_1e21_V_per_m2": -0.07, "asymmetry": 0.0, "isotope": "25Mg", "quadrupole_coupling_size_MHz": 0.343, "highest_NQR_line_MHz": 0.103}, "Zn": {"Vzz_1e21_V_per_m2": -0.04}}}, "structure": {"cell": {"a": 4.052, "c": 17.006}, "sites": [["Sr", "2g", 0, 0, 0.1293], ["Sr", "2g", 0, 0, 0.3902], ["Mg", "1c", 0.5, 0.5, 0], ["Mg", "2h", 0.5, 0.5, 0.258], ["Zn", "1d", 0.5, 0.5, 0.5]], "relaxed_in": "r²SCAN", "starting_structure": "a calculated one from the Alexandria database"}, "ground_state": {"method": "r²SCAN", "program": "dft", "energy_above_hull_meV_per_atom": 42, "magnetic_order": "none"}, "notes_on_the_results": {"notes": ["At Zn, a coarser mesh of k-points changes the gradient by 76%.", "At Sr1, Sr2, Mg1 and Mg2, a coarser mesh of k-points may change the gradient by up to a quarter, or by 0.04 × 10²¹ V/m² where it is small.", "At Mg1 the asymmetry comes out as 0.00, and 25Mg's coupling and highest NQR line as 0.12 and 0.036 MHz. Only Vzz is given as a value, and it shows only that the gradient is near zero, since in a metal so small a one may be mostly the k-mesh's noise.", "At Zn the asymmetry comes out as 0.00, with Vzz along c, and 67Zn's coupling and highest NQR line as 0.113 and 0.034 MHz. Only Vzz is given as a value, and it shows only that the gradient is near zero, since in a metal so small a one may be mostly the k-mesh's noise."]}, "run_times": {"this_property": ["r²SCAN single point with electric field gradients (8 atoms, 1,452 k-points): 13 s on 16 vCPUs (AMD EPYC).", "r²SCAN single point with electric field gradients (8 atoms, 676 k-points): 23 s on 4 vCPUs (AMD EPYC).", "Together these used 5.0 vCPU-minutes."]}}